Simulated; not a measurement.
{"formula": "Sn3W(PO4)6", "space_group": "R3", "property": "Mössbauer parameters", "of": {"nucleus": "119Sn"}, "method": {"name": "r²SCAN", "program": "dft", "known_error": "In our tests its isomer shifts missed 27 measured ones by 0.12 mm/s on average, and its splittings were typically a quarter off, and too large for tin(II)."}, "notes": ["The parameters are for atoms at rest. Velocities are for the γ ray of 23.87 keV. The splitting has the sign of eQVzz, for the excited level's tabulated quadrupole moment Q of −132 mb (Stone, IAEA, INDC(NDS)-0833, 2021). A site's number counts its element's sites in the structure's order.", "The isomer shift is against CaSnO₃ or SnO₂, from the density at the nucleus by a straight line that is fitted to the measured shifts of 27 sites. How well it ranks similar crystals hasn't been tested.", "Spin–orbit coupling is left out, which can move the gradients at and beside Sn and W. In our tests it moved some heavy elements' by next to nothing, and Bi's in Bi₂Se₃ by over half.", "The remaining notes are on the crystal's structure and ground state.", "In a wide-gap oxide of Ti, V, Nb, Ta, Mo or W, the gap in r²SCAN is typically 0 to 15% below the measured edge of absorption, by our tests.", "With spin–orbit coupling a gap in r²SCAN is usually too narrow, so it needn't be nearer the real one than the gap without."], "values": {"sites": {"Sn1": {"isomer_shift_mm_per_s": -0.43, "quadrupole_splitting_mm_per_s": -0.04, "Vzz_1e21_V_per_m2": 0.54, "asymmetry": 0, "Vzz_axis": "along c"}, "Sn2": {"isomer_shift_mm_per_s": -0.31, "quadrupole_splitting_mm_per_s": -0.03, "Vzz_1e21_V_per_m2": 0.33, "asymmetry": 0, "Vzz_axis": "along c"}, "Sn3": {"isomer_shift_mm_per_s": -0.37, "quadrupole_splitting_mm_per_s": -0.09, "Vzz_1e21_V_per_m2": 1.05, "asymmetry": 0, "Vzz_axis": "along c"}}, "mean_isomer_shift_mm_per_s": -0.37}, "structure": {"cell": {"a": 8.501, "c": 22.473}, "sites": [["Sn", "3a", 0, 0, 0], ["Sn", "3a", 0, 0, 0.2136], ["Sn", "3a", 0, 0, 0.5054], ["W", "3a", 0, 0, 0.7152], ["P", "9b", 0.0466, 0.3797, 0.2737], ["P", "9b", 0.0533, 0.6702, 0.7756], ["O", "9b", 0.0072, 0.8092, 0.0507], ["O", "9b", 0.026, 0.2052, 0.9491], ["O", "9b", 0.0723, 0.2211, 0.5568], ["O", "9b", 0.0873, 0.2262, 0.2645], ["O", "9b", 0.1528, 0.4825, 0.3319], ["O", "9b", 0.1555, 0.6709, 0.4309], ["O", "9b", 0.1772, 0.7284, 0.1207], ["O", "9b", 0.1879, 0.7442, 0.8269]], "relaxed_in": "r²SCAN", "starting_structure": "a calculated one from the Alexandria database"}, "ground_state": {"method": "r²SCAN", "program": "dft", "energy_above_hull_meV_per_atom": 5, "magnetic_order": "none"}, "notes_on_the_results": {"notes": ["By Löwdin's projections, Sn1's valence shell holds 0.71 s and 1.36 p electrons, of which the p orbital along the axis of Vzz holds 0.45 electrons, and the two across it 0.46 each on average; Sn2's valence shell holds 0.74 s and 1.35 p electrons, of which the p orbital along the axis of Vzz holds 0.45 electrons, and the two across it 0.45 each on average; Sn3's valence shell holds 0.73 s and 1.36 p electrons, of which the p orbital along the axis of Vzz holds 0.45 electrons, and the two across it 0.45 each on average. These counts move charge from anions to cations, so they compare only between sites with like neighbours, and to about 0.03 electron. In our tests an imbalance of under 0.2 electron followed the gradient poorly. In a few test crystals an s electron was worth about +3.6 mm/s of shift, and a p electron −0.4."]}, "run_times": {"this_property": ["r²SCAN single point with electric field gradients (34 atoms, 98 k-points): 17 s on 16 vCPUs (AMD EPYC).", "r²SCAN single point (34 atoms, 98 k-points): 30 s on 16 vCPUs (AMD EPYC).", "Together these used 13 vCPU-minutes."]}}